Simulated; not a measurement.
{"formula": "MnZrTaO6", "space_group": "P4_2nm", "property": "dielectric response", "method": {"name": "r²SCAN+U (U = 1.7 eV on Mn) finite displacements for the vibrations and the Born charges, by forces and Berry phases, and HSE06 perturbation theory for the electronic permittivity, at 0 K, in its magnetic order and averaged over that order's domains", "program": "dft", "known_error": "In our tests of this method on magnetic insulators in which HSE06 gave a value, most of them with a U, the electronic permittivity was typically 5% from the measured one (12 crystals, whose mean errors reached 10%), and the static one typically 7% (15, many measured at room temperature, whose mean errors reached 21%)."}, "notes": ["Perturbation theory here doesn't take r²SCAN with spin, so the electronic permittivity is HSE06's, on the same structure.", "The indices and the reflectance, at normal incidence, hold well below the gap and above the vibrations, and the polarisability is by Clausius and Mossotti's relation. A single permittivity is a mean over directions, and the single index and the reflectance follow from the mean electronic permittivity. The principal indices are listed lowest first, and the birefringence is their spread.", "Tensors have x along a and y in the plane of a and b, and a Born tensor is that of the atom at its site's listed position, with a row for each direction of the field. An element's sites are numbered in the structure's order.", "The listed frequencies are harmonic, at Γ and transverse, with each degenerate set given once, and a negative one is imaginary. Stability away from Γ wasn't calculated.", "The values leave out spin–orbit coupling.", "The remaining notes are on the crystal's structure and ground state.", "In our tests on oxides, the gap in r²SCAN with a U missed measured ones by 0.5 eV on average, and was about as often too wide as too narrow.", "r²SCAN+U can choose the wrong magnetic order, or give one to a crystal that really has none."], "caution": "Some of these results are doubtful; see the notes after them.", "structure": {"cell": {"a": 4.794, "c": 9.219}, "sites": [["Mn", "2a", 0, 0, 0], ["Zr", "2a", 0, 0, 0.3329], ["Ta", "2a", 0, 0, 0.6657], ["O", "4c", 0.1867, 0.1867, 0.8375], ["O", "4c", 0.19, 0.19, 0.5112], ["O", "4c", 0.1999, 0.1999, 0.1616]], "relaxed_in": "r²SCAN+U (U = 1.7 eV on Mn)", "starting_structure": "a calculated one from the Alexandria database"}, "values": {"static_permittivity": null, "electronic_permittivity": 4.83, "ionic_permittivity": null, "refractive_index": 2.2, "principal_refractive_indices": [2.114, 2.114, 2.352], "birefringence": 0.238, "reflectance_below_the_gap": 0.14, "electronic_polarisability_Å3_per_formula_unit": 14.2, "static_permittivity_tensor": null, "electronic_permittivity_tensor": [[4.47, 0, 0], [0, 4.47, 0], [0, 0, 5.53]], "born_charges_e": [{"site": "Mn", "mean": 3.54, "tensor": [[3.21, -0.23, 0], [-0.23, 3.21, 0], [0, 0, 4.19]]}, {"site": "Zr", "mean": 5.8, "tensor": [[5.22, -0.96, 0], [-0.96, 5.22, 0], [0, 0, 6.96]]}, {"site": "Ta", "mean": 7.0, "tensor": [[6.47, -1.2, 0], [-1.2, 6.47, 0], [0, 0, 8.07]]}, {"site": "O1", "mean": -2.72, "tensor": [[-2.49, -1.21, -0.25], [-1.21, -2.49, -0.25], [-0.24, -0.24, -3.2]]}, {"site": "O2", "mean": -2.65, "tensor": [[-2.16, -0.87, 0.29], [-0.87, -2.16, 0.29], [0.31, 0.31, -3.64]]}, {"site": "O3", "mean": -2.8, "tensor": [[-2.8, -1.59, 0.03], [-1.59, -2.8, 0.03], [0.16, 0.16, -2.78]]}], "infrared_active_frequencies_cm-1": [-100, 60, 142, 187, 223, 262, 290, 292, 297, 300, 314, 355, 413, 434, 485, 503, 527, 533, 614, 615, 684, 788], "permittivity_that_each_adds": null, "other_optical_frequencies_cm-1": [122, 128, 163, 233, 261, 310, 318, 367, 399, 440, 547, 590, 663, 726, 807], "highest_polar_longitudinal_frequency_cm-1": 795}, "ground_state": {"method": "r²SCAN+U", "program": "dft", "energy_above_hull_meV_per_atom": 46, "magnetic_order": "antiferromagnetic"}, "notes_on_the_results": {"notes": ["The static permittivity is too unsure to count as a result. A vibration at Γ is imaginary, at 100i cm⁻¹, so in r²SCAN+U the crystal would distort, unless zero-point motion or heat holds it. The ions' response holds only at a minimum. Moving the atoms along the vibration at 100i cm⁻¹ would lower the space group to Cm or Pc, or further, depending on how its components are combined. From the electrons and the real vibrations alone, the static permittivity would be 25.9 in the plane of a and b and 28.4 along c, with a mean of 26.8. That leaves out a polar vibration that came out imaginary or at zero, so a real crystal's value may be far higher for a field along that vibration's dipole.", "The lowest optical vibration's kinetic energy is 86% O, and the highest one's 99% O.", "By site, the lowest vibration's kinetic energy is 43% O1 and 40% O3.", "Where the gap without exact exchange is narrow or closed, as it is here, HSE06's electronic permittivity can be far off.", "For comparison, the crystal was relaxed again and calculated wholly in PBEsol, with a U of 3.9 eV on Mn. Its volume there is 0.5% smaller. Its gap on the k-mesh is then 1.27 eV. That gives a mean electronic permittivity of 5.97 and a static one of 35.2, with the lowest vibration at 46 cm⁻¹. That relaxation, and any run in PBEsol with phonons or Berry phases, count in this record's times, but not in its values."]}, "run_times": {"this_property": ["r²SCAN+U finite-difference Γ-point phonons with their ground state (36 atoms, 60 k-points, spin-polarised): 2.1 h on 16 vCPUs (Intel Xeon).", "r²SCAN+U single point with Berry-phase polarisation, 55 runs (36 atoms, 128 k-points, spin-polarised): 70 s to 5.6 min each on 16 vCPUs, summing to 2.9 h.", "HSE06 single point (36 atoms, 24 k-points, spin-polarised): 17 min on 16 vCPUs (Intel Xeon).", "HSE06 DFPT permittivity and Born charges with their ground state (36 atoms, 24 k-points, further k-points of its own for the field's response, spin-polarised): 29 min on 32 vCPUs (Intel Xeon).", "PBEsol+U single point, 2 runs (36 atoms, 24 k-points, spin-polarised): 25 to 50 s each on 4 vCPUs (AMD EPYC).", "PBEsol+U single point (36 atoms, 90 k-points, spin-polarised): 32 s on 16 vCPUs (AMD EPYC).", "PBEsol+U search for the lowest filling of the orbitals (36 atoms, 12 k-points, spin-polarised, light settings): 28 s on 4 vCPUs (AMD EPYC).", "PBEsol+U relaxation (36 atoms, 24 k-points, spin-polarised, 6 steps): 24 s on 16 vCPUs (AMD EPYC).", "PBEsol+U single point with band energies, 3 runs (36 atoms, 90 k-points, spin-polarised): from 52 s (bands at 27 k-points) to 66 s (bands at 67 k-points) on 16 vCPUs (AMD EPYC), summing to 2.9 min.", "PBEsol+U DFPT Γ-point phonons, permittivity and Born charges with their ground state (36 atoms, 60 k-points, further k-points of its own for the field's response, spin-polarised): 18 min on 16 vCPUs (Intel Xeon).", "Together these used 106 vCPU-hours."]}}